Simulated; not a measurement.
{"formula": "LaYAl2", "space_group": "Imm2", "property": "relaxed structure and formation energy", "method": {"name": "r²SCAN", "program": "dft", "known_error": "On alloys and other crystals with few anions or none in our tests, it missed measured formation enthalpies by 0.05 eV per atom and volumes by 1.5% on average. Its competing phases and elements may have used any of our builds. Put on one zero, their energies agreed within 0.13 meV per atom in nine of ten, but about one magnetic run in fifty ended in another state."}, "notes": ["A learned potential took the relaxation's first steps, and DFT finished it. No distortion of lower symmetry was looked for, except any that an order of spins or orbitals brings, so the crystal may be unstable against one.", "The hull is built from a list of measured and predicted phases of these elements, in the same method. Most of those were relaxed by a learned potential and then loosely by DFT, which in a few left the potential's cell as it was.", "In our tests the cohesive energies of 22 transition metals missed by 0.4 eV per atom on average, and a compound carries its elements' errors in proportion.", "The states at the Fermi level are averaged over about 0.1 eV.", "A label such as Al1 counts that element's sites, in the structure's order.", "The formation energy is relative to double hcp La, hcp Y (ferromagnetic in r²SCAN, unlike the real metal; the moments lower that metal by about 40 meV per Y atom) and fcc Al."], "structure": {"cell": {"a": 3.999, "b": 4.886, "c": 10.517}, "sites": [["La", "2a", 0, 0, 0], ["Y", "2b", 0, 0.5, 0.2284], ["Al", "2a", 0, 0, 0.4386], ["Al", "2b", 0, 0.5, 0.7736]], "relaxed_in": "r²SCAN", "before_relaxation": {"source": "a calculated one from the Alexandria database", "space_group": "Imm2", "cell": {"a": 3.98, "b": 4.905, "c": 10.489}, "sites": [["La", "2a", 0, 0, 0], ["Y", "2b", 0, 0.5, 0.2281], ["Al", "2a", 0, 0, 0.442], ["Al", "2b", 0, 0.5, 0.7723]]}}, "values": {"formation_energy_eV_per_atom": -0.39, "energy_above_hull_meV_per_atom": 83, "cohesive_energy_eV_per_atom": 4.2, "band_gap_eV": 0.0, "states_at_fermi_level_per_eV_per_atom": 0.46, "unenhanced_sommerfeld_coefficient_mJ_per_K2_per_mol_of_atoms": 1.09, "density_g_per_cm3": 4.55, "volume_Å3_per_atom": 25.69, "magnetic_order": "none", "dimensions_of_bonding": 3, "is_polar": true, "nearest_neighbours_Å": {"Al–Al": 2.65, "Y–Al": 3.19, "La–Al": 3.22}, "neighbours": {"La": "8 Al (4 at 3.22, 2 at 3.41 and 2 at 3.50 Å), 4 Y (2 at 3.43 and 2 at 3.49 Å) and 2 La at 4.00 Å", "Y": "8 Al (4 at 3.19, 2 at 3.29 and 2 at 3.65 Å) and 4 La (2 at 3.43 and 2 at 3.49 Å)", "Al1": "2 Al at 2.65 Å (98° apart), 4 La at 3.22 Å and 4 Y (2 at 3.29 and 2 at 3.65 Å)", "Al2": "2 Al at 2.65 Å (98° apart), 4 Y at 3.19 Å and 4 La (2 at 3.41 and 2 at 3.50 Å)"}, "shortest_distances_of_other_pairs_Å": {"Y–Y": 4.0}, "lowest_mixture_of_other_formulas": [{"formula": "LaAl", "space_group": "Cmcm", "share_of_atoms": 0.5, "formation_energy_eV_per_atom": -0.466, "structure_is_from": "the Materials Project"}, {"formula": "YAl", "space_group": "Pbcm", "share_of_atoms": 0.5, "formation_energy_eV_per_atom": -0.479, "structure_is_by_analogy": true}], "energy_above_that_mixture_meV_per_atom": 83}, "notes_on_the_results": {"notes": ["Another structure of this formula, one built by analogy in space group Fm-3m, lies 14 meV per atom below the crystal. That structure has a formation energy of −0.404 eV per atom and 25.5 Å³ per atom, and is listed with 4 atoms in its primitive cell. On its own mesh of k-points, that structure's gap is zero in r²SCAN.", "No lower state came from starting with parallel or opposed spins."]}, "run_times": {"relaxation_and_ground_state": ["The learned potential PET-MAD, first guess at the structure, which DFT may not use (4 atoms): 14 s on 4 vCPUs (AMD EPYC).", "r²SCAN single point, 9 runs: from 6 s (4 atoms, 320 k-points, light settings) to 25 s (8 atoms, 160 k-points, spin-polarised, light settings) on 4 vCPUs (Intel Xeon), summing to 1.8 min.", "r²SCAN single point, 3 runs (8 atoms, spin-polarised, light settings): from 16 s to 18 s (both of those: 240 k-points) on 16 vCPUs (Intel Xeon), summing to 52 s.", "r²SCAN relaxation (4 atoms, 432 k-points, 5 steps): 18 s on 4 vCPUs (Intel Xeon).", "r²SCAN relaxation (4 atoms, 2,352 k-points, 5 steps): 27 s on 16 vCPUs (Intel Xeon).", "r²SCAN single point with band energies (4 atoms, 480 k-points, bands at 377 k-points): 27 s on 4 vCPUs (Intel Xeon).", "Together these used 32 vCPU-minutes."]}}